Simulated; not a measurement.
{"formula": "CsBaCrO4", "space_group": "P2_1/m", "property": "refractive index and optical absorption", "method": {"name": "r²SCAN+U by independent particles, moved to HSE06's gap, without excitons, local fields, phonons or spin–orbit coupling", "program": "dft", "known_error": "We have no test on magnets, and in our tests on 54 other crystals with direct gaps over 1.2 eV, it missed the refractive index measured below the gap by 3% on average."}, "notes": ["HSE06 can hold up moments and open a false gap in a compound that is really a metal, as many with one d electron or a mixed valence are.", "The onsets share the error of HSE06's gap. In our tests on 44 magnetic insulators of 3d metals, HSE06 missed the measured gap, mostly an edge of absorption, by 0.7 eV on average, and was usually too wide.", "Coordinates of k are in the reciprocal axes of the conventional cell.", "The remaining notes are on the crystal's structure and ground state.", "r²SCAN+U can choose the wrong magnetic order, or give one to a crystal that really has none."], "caution": "Some of these results are doubtful; see the notes after them.", "structure": {"cell": {"a": 6.403, "b": 5.921, "c": 8.105, "beta": 105.04}, "sites": [["Cs", "2e", 0.2191, 0.25, 0.4411], ["Ba", "2e", 0.2623, 0.25, 0.9455], ["Cr", "2e", 0.7222, 0.25, 0.8183], ["O", "2e", 0.8796, 0.25, 0.0235], ["O", "2e", 0.8975, 0.25, 0.6934], ["O", "4f", 0.4461, 0.5232, 0.2078]], "relaxed_in": "r²SCAN+U (U = 1 eV on Cr)", "starting_structure": "a calculated one from the Alexandria database"}, "values": {"refractive_index_at_long_wavelengths": 1.77, "electronic_permittivity": 3.12, "refractive_index_at_589_nm": 1.8, "refractive_index_at_589_nm_by_polarisation": {"at 27° from c": 1.79, "along b": 1.8, "at 12° from a": 1.83}, "birefringence_at_long_wavelengths": 0.04, "birefringence_at_589_nm": 0.039, "abbe_number": null, "onset_of_direct_absorption_at_1_per_μm_eV": 2.66, "onset_above_band_gap_eV": 0.34, "onset_of_direct_absorption_at_10_per_μm_eV": 5.11, "direct_absorption_at_589_nm_per_μm": 0, "efficiency_of_an_ideal_solar_cell_0.5_μm_thick_by_direct_absorption_percent": 3.8}, "ground_state": {"method": "r²SCAN+U", "program": "dft", "energy_above_hull_meV_per_atom": 44, "magnetic_order": "ferromagnetic", "kind_of_order_is_decided_in_this_method": false}, "notes_on_the_results": {"notes": ["Every transition is moved up by 1.73 eV, which makes the least direct gap 2.36 eV, as in HSE06. The band gap in HSE06 is 2.32 eV, and without phonons nothing is absorbed between the two.", "The transition across r²SCAN+U's least direct gap, at a point near k = (0.03, 0, 0.09), is forbidden or nearly so: its Kane energy 2|p|²/m is under 0.01 eV. No transition at that point up to 3.0 eV higher has a mean Kane energy of 1 eV.", "Some polarisation reaches 1 per μm at 2.55 eV, and each has done so by 4.09 eV. But they don't all reach it at once until 4.29 eV.", "Up to 9 eV, the mean ε₂, smoothed by 0.1 eV, has 5 peaks, of which the lowest in energy and the most prominent are 0.48 at 4.2 eV, 1.3 at 5.3 eV, 1.8 at 6.2 eV and 3.4 at 7.1 eV.", "The mean index rises by 0.0380 from 656 to 486 nm, for an Abbe number of 21.2, which doesn't count, since the crystal absorbs at or near those wavelengths.", "Sunlight (AM1.5G) offers 8.7 mA/cm² above the band gap of 2.32 eV, of which a film 500 nm thick on a mirror, with no reflection at its front, absorbs 2.1. With only the radiative loss of a perfect absorber with that gap, a film's efficiency would be 3.8%. That is as uncertain as the absorption near the edge.", "The shift exceeds the gap that it corrects, so the strength of the absorption near the edge is uncertain. Where that absorption is strong, the index is uncertain too, even at long wavelengths. In a magnet one shift for all transitions is crude, and those within an ion's own shell, which colour many such crystals, are missing.", "The remaining notes are on the crystal's structure and ground state.", "The magnetic order is undecided, since the lowest states are too close to rank with confidence.", "The gap depends on the order: in r²SCAN+U and on the same k-points, another state, with opposed spins and no net moment, has a gap that is 0.17 eV wider.", "In our tests on oxides of tetravalent or pentavalent Cr, so narrow a gap in r²SCAN with a U was typically a quarter of HSE06's. So it may be several times too narrow, though the only one that we could set against measurement was too wide."]}, "run_times": {"this_property": ["HSE06 single point with band energies (14 atoms, 24 k-points, bands at 5 k-points, spin-polarised): 54 s on 16 vCPUs (Intel Xeon).", "r²SCAN+U single point with independent-particle optics (14 atoms, 160 k-points, 80-point k-mesh for the optics, 135 bands, k·p interpolation between the k-points, spin-polarised): 72 s on 16 vCPUs (Intel Xeon).", "r²SCAN+U single point with independent-particle optics (14 atoms, 160 k-points, 1 k-point for the optics, 41 empty bands, spin-polarised): 53 s on 16 vCPUs (Intel Xeon).", "Together these used 48 vCPU-minutes."]}}